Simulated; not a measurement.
{"what": "The least recoil energy that knocks Ga off a surface, as in sputtering and in the ion step of plasma atomic layer etching", "surface": "a rearranged form of bare β-Ga₂O₃(010)", "kick": "It's given to the Ga atom, along the outward normal.", "series": "Other records change the material, its ending, the modifier, its coverage, the kicked atoms or the angle.", "method": "Born–Oppenheimer molecular dynamics in plane-wave PAW DFT, with r²SCAN in VASP, a cutoff of 400 eV and no dipole correction. It has Γ alone, Gaussian smearing of 0.08 eV, whose free energy it follows, and the PAW files Ga_d and O.", "search": "The kicked atoms are given one common velocity, and the rest start still, at 0 K. Velocity Verlet moves them on VASP's forces, with no thermostat and a time step that keeps each move under about 0.1 Å. As bonds stretch, the electrons are solved again from spin-polarised starts, and a lower state is taken. A trial near the threshold then goes back to about where that state became the lower. The energy that it still gains is added to the outward motion of the kicked atoms and their ligands. A trial ends once the leading atom has turned back, or has come clear, with whatever it carries, by 2.5 Å more than the covalent radii's sum and at least 4 Å, or by 0.8 Å less once it's over the whole slab and pulled by under 0.2 eV/Å. One that does neither in 1.6 ps or 700 steps, or that nears the slab's next image, counts as not leaving. One that is clear counts as leaving if it has energy to spare. That is its kinetic energy along the normal, less the binding that remains and the numerical drift of the total energy, of which a hot molecule, or one with atoms that weren't kicked, is charged only its rise's share. The binding comes from the slab and the fragment calculated apart, each neutral and as it stands. Kicks are tried until one that takes it off and one that doesn't lie within 6%. That assumes that a stronger kick never does less, which can fail where the atom runs into others or can take them with it. Where that seemed likely, a weaker kick was tried too.", "limits": "This is one site and one direction, and counts only the first flight. What leaves is taken to be neutral, and the electrons stay in their lowest state that was found. Their total spin is free to change, which a real flight may be too quick for, and would then cost more. There are no vibrations, which would spread the threshold, and no spin–orbit coupling, which would lower it for a heavy open-shell atom. It isn't the ion energy at which sputtering begins, since an ion passes on only part of its energy, and that has to be turned outwards.", "check_against_measurements": "Three thresholds in r²SCAN were checked against electron-beam damage. A threshold's largest part is the energy to free an atom, which was checked by 24 elements' cohesive energies, without zero-point or spin–orbit terms. In r²SCAN those are a mean of 0.36 eV (6%) off, and the differences between elements 0.51 eV (25%), of which 94% have the right sign. The three thresholds meet the marks that were set beforehand, and those differences miss theirs, of 20%. Neither check has a surface of this sort, so it's unchecked.", "slab": "Ga₄₈O₇₂, over 137 Å². The slab was cut from the bulk crystal, with 6 planes, of which the lowest 2 are held. Its back is bare and relaxed. All that, and any count in its name, describes the surface as it was first made. A further search with nothing added, on learned potentials and then in DFT, found a rearranged form, which is the start here. Its energy against the first, in eV a cell, is -1.19 in r²SCAN+rVV10, -2.11 in RPBE and -1.30 in rev-vdW-DF2. Back bonds broken: 10 Ga–O. New ones: 14 Ga–O. A real surface needn't have this form. Its lattice is r²SCAN+rVV10's, from our DFT code. Its free atoms were relaxed in r²SCAN in VASP, to a largest force of 0.03 eV/Å.", "threshold_in_r²SCAN": {"eV": 13.9, "between_eV": [13.84, 14.6], "found": "where the spare energy vanishes, by interpolation", "the_Ga_leaves_just_above_it_as": "Ga", "ratio_to_the_frozen_removal_energy": 1.24}, "doubts": ["Some of these results are doubtful; see the notes after them."], "the_kicked_atoms": {"about": "In r²SCAN, before the kick. Bonds are judged by distance, up to 1.25 times the covalent radii's sum, but none is counted between a compound's cations, and only one for an H on a non-metal. Bader's charges scatter by about 0.1 e between like atoms.", "kicked_mass_Da": 69.7, "depth_of_the_Ga_under_the_highest_atom_Å": 0.29, "bonds_to_the_rest_Å": {"Ga–O": [1.84, 1.84, 1.92, 1.92]}, "Bader_charges_e": {"the_kicked_Ga": 1.83, "mean_of_the_atoms_that_hold_it": {"O": -1.23}}, "the_slab's_gap_on_these_k_points_eV": 1.99}, "frozen_removal_energy": {"about": "The energy to take the kicked atoms far away with every atom frozen, theirs and the slab's, as single points on the r²SCAN structure. The slab and the free atoms are each neutral, and each the lowest that a few starting spins led to. The other methods start from r²SCAN's electronic states, and only rVV10 has long-range dispersion. Nothing relaxes, so it's more than a desorption energy.", "eV": {"r²SCAN": 11.19, "r²SCAN+rVV10": 11.38, "PBEsol": 11.76, "RPBE": 9.94, "HSE06": 11.26}, "the_methods": "agree that it costs energy", "spread_eV": 1.81, "spread_%_of_r²SCAN's": 16.2, "moments_in_r²SCAN_μB": {"free Ga": 1, "the slab that is left": 3.0}}, "trials_in_r²SCAN": [{"kick_eV": 13.84, "outcome": "Ga comes clear, but would fall back", "after_fs": 132, "steps_calculated": 61, "highest_rise_Å": 4.82, "kinetic_energy_along_the_normal_eV": 2.02, "binding_that_remains_eV": 2.01, "spare_eV": -0.02, "gained_by_changes_of_spin_state_eV": 0.05, "drift_of_the_total_energy_%_of_the_kick": 0.2}, {"kick_eV": 14.6, "outcome": "Ga leaves", "after_fs": 118, "steps_calculated": 59, "highest_rise_Å": 4.81, "kinetic_energy_along_the_normal_eV": 3.07, "binding_that_remains_eV": 2.03, "spare_eV": 0.94, "gained_by_changes_of_spin_state_eV": 0.08, "drift_of_the_total_energy_%_of_the_kick": 0.7}, {"kick_eV": 15.96, "outcome": "Ga leaves", "after_fs": 107, "steps_calculated": 54, "highest_rise_Å": 4.83, "kinetic_energy_along_the_normal_eV": 4.26, "binding_that_remains_eV": 1.96, "spare_eV": 2.25, "gained_by_changes_of_spin_state_eV": 0.31, "drift_of_the_total_energy_%_of_the_kick": 0.3}], "the_slowest_flight_that_left": {"about": "In r²SCAN, after the kick of 14.6 eV. The rise, the kinetic energy and the pull are along the normal, for the centre of mass of the kicked atoms with any ligands that hung on them, less any that have broken away. Their moment is that within the PAW spheres, which hold only part of it.", "columns": ["fs", "rise_Å", "kinetic_energy_eV", "the_cell's_potential_energy_eV", "pull_back_eV_per_Å", "moment_μB"], "rows": [[8.51, 0.53, 13.02, 1.55, 5.06, 0.0], [18.0, 1.06, 9.9, 4.22, 5.81, 0.0], [26.99, 1.51, 8.03, 5.79, 3.16, 0.27], [38.98, 2.04, 6.65, 7.1, 1.05, 0.04], [51.81, 2.58, 5.97, 7.91, 1.8, 0.01], [63.22, 3.03, 5.11, 8.5, 1.88, 0.01], [78.19, 3.56, 4.21, 9.49, 1.41, 0.0], [91.75, 4.01, 3.67, 10.16, 1.01, 0.01], [109.16, 4.55, 3.24, 10.37, 0.69, 0.02]], "hardest_pull_eV_per_Å": 6.2, "at_a_rise_of_Å": 0.89, "as_Ga_comes_clear": {"angle_from_the_normal_deg": 0, "kinetic_energy_of_its_sideways_motion_eV": 0.0, "kinetic_energy_of_the_slab_eV": 0.95, "largest_move_of_an_atom_of_the_slab_Å": 1.05}}, "least_energy_of_a_particle_that_could_give_the_kick": {"about": "By the kinematics of one elastic head-on collision, from the r²SCAN threshold. They hold only for one direct hit from behind the atom, as by an electron that has crossed a thin foil, and aren't thresholds for a plasma's ions.", "an_ion_eV": {"He": 67.5, "Ne": 19.9, "Ar": 15.0, "Kr": 14.0, "Xe": 15.3}, "an_electron_keV": 332.0}, "tests_of_the_method": {"The frozen removal energy in r²SCAN on a shifted 2×2 mesh": {"eV": 11.23, "difference_eV": 0.04, "difference_%": 0.4}}, "structure": {"about": "In Å, with atoms counted from 0.", "cell": [[11.595, 0.0, 0.0], [-2.913, 11.854, 0.0], [0.0, 0.0, 23.2]], "symbols": ["Ga", "Ga", "Ga", "Ga", "Ga", "Ga", "Ga", "Ga", "O", "O", "O", "O", "O", "O", "O", "O", "O", "O", "O", "O", "Ga", "Ga", "Ga", "Ga", "Ga", "Ga", "Ga", "Ga", "O", "O", "O", "O", "O", "O", "O", "O", "O", "O", "O", "O", "Ga", "Ga", "Ga", "Ga", "O", "O", "O", "O", "O", "O", "Ga", "Ga", "Ga", "Ga", "O", "O", "O", "O", "O", "Ga", "Ga", "Ga", "Ga", "O", "O", "O", "Ga", "Ga", "Ga", "Ga", "O", "O", "O", "O", "O", "O", "O", "O", "O", "O", "Ga", "Ga", "Ga", "Ga", "O", "O", "O", "O", "O", "O", "Ga", "Ga", "Ga", "Ga", "O", "O", "O", "O", "O", "Ga", "Ga", "Ga", "Ga", "O", "O", "O", "Ga", "Ga", "Ga", "Ga", "O", "O", "O", "O", "O", "O", "O", "O", "O", "O"], "positions": [[2.92, 7.38, 2.366], [8.718, 7.38, 2.366], [-0.049, 4.481, 2.366], [5.748, 4.481, 2.366], [1.456, 10.06, 2.404], [7.253, 10.06, 2.404], [1.415, 1.8, 2.404], [7.212, 1.8, 2.404], [-1.263, 7.878, 2.001], [4.535, 7.878, 2.001], [4.134, 3.983, 2.0], [9.931, 3.983, 2.0], [1.372, 8.219, 2.035], [7.17, 8.219, 2.035], [1.499, 3.641, 2.036], [7.296, 3.641, 2.036], [1.456, 0.069, 2.014], [7.253, 0.069, 2.014], [1.416, 11.791, 2.014], [7.213, 11.791, 2.014], [4.34, 0.983, 3.488], [10.137, 0.983, 3.488], [-1.469, 10.877, 3.488], [4.329, 10.877, 3.488], [3.006, 4.064, 3.47], [8.803, 4.064, 3.47], [-0.135, 7.796, 3.471], [5.663, 7.796, 3.471], [0.068, 2.008, 3.723], [5.866, 2.008, 3.723], [2.803, 9.852, 3.722], [8.6, 9.852, 3.722], [2.818, 2.07, 3.684], [8.616, 2.07, 3.684], [0.053, 9.79, 3.684], [5.85, 9.79, 3.684], [0.099, 5.854, 3.574], [5.896, 5.854, 3.574], [2.772, 6.006, 3.574], [8.57, 6.006, 3.574], [2.857, 6.94, 5.203], [0.017, 4.921, 5.203], [1.515, 9.952, 5.204], [1.353, 1.906, 5.201], [-1.303, 7.763, 5.086], [4.176, 4.099, 5.084], [1.292, 7.968, 5.154], [1.58, 3.893, 5.152], [1.479, -0.026, 5.128], [4.309, 0.031, 5.127], [4.356, 1.058, 6.675], [-1.487, 10.803, 6.677], [3.049, 4.078, 6.639], [-0.18, 7.784, 6.644], [0.143, 1.971, 6.697], [2.785, 2.077, 6.63], [0.084, 9.783, 6.635], [0.047, 5.887, 6.751], [2.829, 5.975, 6.752], [2.869, 6.988, 8.337], [0.002, 4.87, 8.332], [1.43, 9.961, 8.093], [1.437, 1.906, 8.086], [-1.382, 8.015, 8.146], [4.255, 3.841, 8.141], [-1.467, 11.84, 8.203], [3.081, 3.821, 9.69], [-0.026, 11.862, 9.422], [4.338, 5.926, 10.926], [-0.206, 8.036, 9.692], [7.353, 3.804, 8.307], [5.806, 6.038, 9.69], [2.87, 5.815, 9.69], [1.319, 8.06, 8.317], [2.724, 9.893, 6.702], [1.419, 11.881, 8.205], [-0.406, 13.68, 9.691], [4.045, 4.136, 11.218], [0.354, 10.043, 9.691], [4.627, 7.716, 11.22], [8.654, 6.94, 5.203], [5.814, 4.921, 5.203], [7.312, 9.952, 5.204], [7.15, 1.906, 5.201], [4.494, 7.763, 5.086], [9.974, 4.099, 5.084], [7.089, 7.967, 5.154], [7.378, 3.893, 5.152], [7.276, -0.026, 5.128], [10.106, 0.031, 5.127], [10.154, 1.058, 6.675], [4.311, 10.803, 6.677], [8.847, 4.077, 6.639], [5.617, 7.783, 6.644], [5.941, 1.971, 6.697], [8.582, 2.076, 6.63], [5.881, 9.783, 6.635], [5.845, 5.887, 6.751], [8.626, 5.975, 6.752], [8.666, 6.988, 8.337], [5.799, 4.87, 8.332], [7.228, 9.961, 8.093], [7.234, 1.906, 8.086], [4.415, 8.016, 8.146], [10.052, 3.841, 8.141], [4.331, 11.84, 8.203], [8.878, 3.821, 9.69], [5.772, 11.862, 9.422], [10.135, 5.926, 10.926], [5.591, 8.036, 9.692], [13.15, 3.804, 8.307], [11.604, 6.038, 9.69], [8.668, 5.815, 9.689], [7.116, 8.06, 8.317], [8.522, 9.893, 6.702], [7.217, 11.881, 8.205], [5.392, 13.68, 9.691], [9.843, 4.136, 11.218], [6.151, 10.043, 9.691], [10.424, 7.716, 11.22]], "held_atoms": [0, 1, 2, 3, 4, 5, 6, 7, 8, 9, 10, 11, 12, 13, 14, 15, 16, 17, 18, 19, 20, 21, 22, 23, 24, 25, 26, 27, 28, 29, 30, 31, 32, 33, 34, 35, 36, 37, 38, 39], "kicked_atoms": [68], "direction_of_the_kick": [0, 0, 1], "moves_of_over_0.2_Å_by_the_end_of_the_trial_at_14.6_eV": {"Ga 59": [-0.09, -0.12, 0.19], "O 64": [0.0, 0.22, 0.24], "Ga 66": [0.08, 0.36, 0.25], "Ga 68": [0.0, -0.01, 4.81], "O 71": [0.14, -0.05, 0.28], "O 72": [-0.14, 0.05, 0.28], "O 77": [-0.74, -0.11, 0.71], "O 79": [0.77, 0.13, 0.7], "Ga 100": [0.09, 0.12, 0.19], "O 103": [0.0, -0.21, 0.23], "Ga 109": [-0.08, -0.37, 0.24]}}, "notes_on_the_results": {"doubts": ["At 14.6 eV, Ga came clear with no moment, though it has an odd number of electrons when neutral. So it's probably an ion there, and the binding that remains, 2.03 eV (14% of the kick), includes the cost of making it neutral. As an ion, it may leave after a weaker kick."]}, "run_times": ["r²SCAN relaxation in VASP (120 atoms): 1,252 s on 32 vCPUs (AMD EPYC).", "single point in VASP (r²SCAN), 7 runs (119 to 120 atoms): 288 to 10,776 s each on 32 vCPUs (AMD EPYC, Intel Xeon).", "single points of a free atom or molecule in VASP, in several spin states (r²SCAN) (1 atoms): 47 s on 16 vCPUs (AMD EPYC).", "a leg of a r²SCAN trajectory in VASP, 11 runs (120 atoms): 2,136 to 6,882 s each on 32 vCPUs (AMD EPYC, Intel Xeon).", "single points in VASP (r²SCAN, r²SCAN+rVV10, PBEsol, RPBE), 2 runs (119 to 120 atoms): 335 to 848 s each on 32 vCPUs (AMD EPYC, Intel Xeon).", "single points of a free atom or molecule in VASP, in several spin states (r²SCAN, r²SCAN+rVV10, PBEsol, RPBE) (1 atoms): 77 s on 16 vCPUs (AMD EPYC).", "r²SCAN single point in VASP, with Bader's charges by critic2 (120 atoms): 233 s on 32 vCPUs (AMD EPYC).", "single points in VASP (r²SCAN, HSE06), 2 runs (119 to 120 atoms): 1,118 to 3,139 s each on 32 vCPUs (AMD EPYC).", "single points of a free atom or molecule in VASP, in several spin states (r²SCAN, HSE06) (1 atoms): 73 s on 16 vCPUs (AMD EPYC)."]}